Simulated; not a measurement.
{"formula": "V2B", "space_group": "Fddd", "property": "plasma frequency and Fermi velocity", "method": {"name": "r²SCAN", "program": "The DFT code and BoltzTraP2 26.3.1", "known_error": "In our tests on 28 metals, its plasma frequencies missed the measured ones by 13% in the median and were mostly too high, most of all in the magnets Fe and FeSn, at 1.7 and 2.6 times the measured."}, "notes": ["BoltzTraP2 interpolated the bands from 280 irreducible k-points. The sums over the Fermi surface are at 300 K, without spin–orbit coupling. The plasma frequency is Drude's, unscreened. All electrons are taken to have one mean free path λ, which isn't calculated. Correlations that make electrons heavier are left out."], "structure": {"origin_choice": 2, "cell": {"a": 4.37, "b": 7.605, "c": 15.054}, "sites": [["V", "16f", 0.125, 0.2931, 0.125], ["V", "16g", 0.125, 0.125, 0.542], ["B", "16g", 0.125, 0.125, 0.0002]], "relaxed_in": "r²SCAN", "starting_structure": "a calculated one from the Alexandria database"}, "values": {"plasma_frequency_eV": 3.11, "rms_fermi_velocity_1e5_m_per_s": 2.64, "resistivity_times_mean_free_path_1e-16_ohm_m2": 14.6, "lowest_plasma_frequency_eV": 1.71, "highest_plasma_frequency_eV": 3.8, "resistivity_times_mean_free_path_along_best_axis_1e-16_ohm_m2": 9.82, "resistivity_times_mean_free_path_along_worst_axis_1e-16_ohm_m2": 45.0}, "ground_state": {"method": "r²SCAN", "program": "dft", "energy_above_hull_meV_per_atom": 61, "magnetic_order": "none"}, "notes_on_the_results": {"notes": ["The plasma frequency is 3.80 eV along b, 3.41 along a and 1.71 along c, with a root mean square of 3.11. On their own k-mesh, these sums have 0.55 states per eV and atom at the Fermi level.", "The resistivity times λ is 9.82 × 10⁻¹⁶ Ω m² along b, 12.2 along a and 45.0 along c, with a harmonic mean of 14.6.", "The remaining notes are on the crystal's structure and ground state.", "Another structure of this formula, one built by analogy in space group I4/mcm, lies 5 meV per atom below the crystal."]}, "run_times": {"this_property": ["r²SCAN single point with band energies, 3 runs (12 atoms, 384 k-points): from 7 s (bands at 112 k-points) to 14 s (bands at 320 k-points) on 16 vCPUs (AMD EPYC), summing to 34 s.", "BoltzTraP2, band interpolation and Boltzmann transport, 2 runs (12 atoms, 6 bands): 4 s (280 irreducible k-points) and 5 s (112 irreducible k-points) on 4 vCPUs (Intel Xeon).", "Together these used 9.7 vCPU-minutes."]}}